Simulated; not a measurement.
{"formula": "Ti4PdBi2", "space_group": "I4/mcm", "property": "magnetic moments under pressure", "method": {"name": "r²SCAN, from cells of slightly less and more volume with the shape and atoms relaxed, at 0 K", "program": "dft", "known_error": "In our tests of r²SCAN on three strongly magnetic metals, the net moment's fall with pressure was within 12% of the measured one in two of them, but three times too small in YFe₂, and in 29 crystals whose d ln m/d ln V was 1 or more, another meta-GGA found no magnetic order in half, and typically differed by a factor of two in the rest."}, "notes": ["The values leave out spin–orbit coupling.", "The remaining notes are on the crystal's structure and ground state.", "r²SCAN can give a metal moments that are too large, or that the real one lacks, and can choose the wrong order."], "caution": "The crystal's structure or ground state is in some doubt; see the notes after the results.", "structure": {"cell": {"a": 10.645, "c": 5.065}, "sites": [["Ti", "16k", 0.0842, 0.2074, 0], ["Pd", "4a", 0, 0, 0.25], ["Bi", "8h", 0.1418, 0.6418, 0]], "relaxed_in": "r²SCAN", "starting_structure": "a calculated one, made by putting other elements into a structure from the Materials Project or the Crystallography Open Database and relaxing it with the learned potential PET-OMat"}, "values": {"log_moment_slope_with_log_volume": 1.21, "hydrostatic_bulk_modulus_GPa": 82.8}, "ground_state": {"method": "r²SCAN", "program": "dft", "energy_above_hull_meV_per_atom": 21, "magnetic_order": "antiferromagnetic", "kind_of_order_is_decided_in_this_method": false}, "notes_on_the_results": {"notes": ["With 2% less and more volume (steps of 0.02 in ln V), and the shape and atoms relaxed, in the same magnetic order, the pressure changes by +1.73 and −1.58 GPa, which is a bulk modulus of 82.8 GPa. Each 1% of volume changes a by 0.41% and c by 0.19%.", "The integral of the spin density's size, which is 0.70 μB per atom, changes by −2.53% when squeezed and by +2.31% when stretched, so d ln m/d ln V is 1.21.", "The remaining notes are on the crystal's structure and ground state.", "The magnetic order is undecided, since the lowest states are too close to rank with confidence.", "In its magnetic order, a distortion strains the crystal by up to 0.6% and shifts atoms by up to 0.01 Å, which is averaged out in the structure that is given."]}, "run_times": {"this_property": ["r²SCAN relaxation in a fixed cell, 6 runs (28 atoms, 180 k-points, spin-polarised): from 58 s (1 step) to 6.6 min (4 steps) on 16 vCPUs, summing to 20 min."]}}